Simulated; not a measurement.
{"formula": "MgGa2O4", "space_group": "P4_122", "property": "point defect", "of": {"defect": "interstitial Mg"}, "method": {"name": "HSE06 supercell at one k-point, with the atoms held where r²SCAN left them after a search in PBEsol, and corrected for its size", "program": "VASP 6.6.1, with our DFT code for the band gap and the permittivities, and pydefect 0.10.1 for the correction"}, "notes": ["Charges from +2 to 0 were calculated, in a supercell of 112 atoms whose images lie 11.7 Å apart. There, at one mean-value k-point, away from Γ, VASP relaxed seven defect structures with PBEsol, and then, with r²SCAN, the best at each charge that the defect held. A relaxation stops, often at its first step in the second functional, once it is predicted to gain under 4 meV more in the first or 8 meV in the second, and that gain is counted. One that runs out of steps may have up to 50 meV left. The size correction (after Kumagai and Oba) uses a static permittivity of 9.5 to 9.6 by axis.", "Only its likeliest places were calculated, so a lower one may have been missed. Only the nearest neighbours are listed, so longer bonds may be left out.", "The remaining notes are on the crystal's structure and ground state.", "The gap in r²SCAN is typically 20 to 30% too narrow, by our tests."], "caution": "Some of these results are doubtful; see the notes after them.", "structure": {"cell": {"a": 5.849, "c": 8.264}, "sites": [["Mg", "4a", 0, 0.2448, 0], ["Ga", "4b", 0.5, 0.2427, 0], ["Ga", "4c", 0.2533, 0.2533, 0.375], ["O", "8d", 0.0106, 0.2579, 0.751], ["O", "8d", 0.258, 0.4865, 0.9899]], "relaxed_in": "r²SCAN", "starting_structure": "a calculated one from the Open Quantum Materials Database"}, "values": {"host_band_gap_eV": 4.76, "stable_charges": null, "transition_levels": [{"charges": "+2/+1", "above_valence_band_eV": null, "below_conduction_band_eV": null}, {"charges": "+1/0", "above_valence_band_eV": null, "below_conduction_band_eV": null}]}, "ground_state": {"method": "r²SCAN", "program": "our DFT code", "energy_above_hull_meV_per_atom": 0, "magnetic_order": "none"}, "notes_on_the_results": {"notes": ["VASP then ran HSE06 on two of the defect's structures and on the perfect cell, with the atoms held. Those are the states that were stable in r²SCAN or might become so, and the hybrid hasn't tested any other charge. The valence-band top is the perfect cell's highest level, moved by r²SCAN's step from its k-point to the true top, and the gap of 4.8 eV is HSE06's by our DFT code.", "As the Fermi level rises through the gap, the defect's charge seems to go from +2 to +1, then 0. (+2/+1) isn't settled: at a charge of +1, the study in r²SCAN, with self-interaction taken out, traps its electron, and the hybrid binds it less than that study does, and by under 0.6 eV if at all, on a structure from that study. (+1/0) isn't settled: at a charge of +1, the study in r²SCAN, with self-interaction taken out, traps its electron, and the hybrid binds it less than that study does, and by under 0.6 eV if at all, on a structure from that study. It isn't known whether the defect can turn negative.", "Counting from the valence-band top, the study from r²SCAN's energies, in the same gap, has (+2/+1) at 4.06 eV; (+1/0) not settled. That study's energy at a charge of +1 isn't plain r²SCAN's, whose self-interaction tends to spread a carrier. The trapped electron's energy is taken from its orbital, as calculated in the same structure without that carrier. Not all of that study's levels are settled.", "At a charge of +2, it has 5 O at 1.84 to 2.19 Å, and one Ga atom has moved 1.4 Å away from it.", "With self-interaction taken out, the study in r²SCAN traps an electron 0.69 eV from the conduction-band bottom, at a charge of +1. Methods can differ by half an eV or more on such a carrier, even on one structure.", "These further numbers aren't settled. A state at a charge of +1 isn't counted, since a carrier is bound less than in r²SCAN with its self-interaction taken out. If it is counted, then by HSE06's own states, at +2 and +1, (+2/+1) lies 0.05 eV below the conduction-band bottom.", "HSE06 often makes so wide a gap too narrow, by a few tenths of an eV or, in the widest, by over 2 eV, so levels may lie further from one edge or both than is given, and one just inside the true gap may be missed."], "on_the_method": {"known_error": "This sort of defect wasn't checked systematically, but donors' levels deeper than 0.1 eV were 0.3 eV from measured ones on average, and anion vacancies' 0.5 eV."}}, "run_times": {"this_property": ["Our DFT code, r²SCAN single point (28 atoms, 36 k-points): 18 s on 4 vCPUs (AMD EPYC).", "Our DFT code, HSE06 single point (28 atoms, 32 k-points): 75 s on 16 vCPUs (AMD EPYC).", "Our DFT code, r²SCAN single point with band energies (28 atoms, 64 k-points, bands at 4 k-points): 19 s on 4 vCPUs (Intel Xeon).", "Our DFT code, r²SCAN DFPT Γ-point phonons, permittivity and Born charges with their ground state (28 atoms, 36 k-points, further k-points of its own for the field's response): 76 s on 16 vCPUs (AMD EPYC).", "pydefect, finite-size charge corrections, 12 runs: 2 to 3 s each on 4 vCPUs (AMD EPYC), summing to 28 s.", "Its runs, timed or not, include those on the perfect crystal, and the semilocal search for the defect's structures."]}}